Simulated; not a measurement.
{"formula": "Y4HfRh5", "space_group": "P4/mmm", "property": "relaxed structure and formation energy", "method": {"name": "r²SCAN", "program": "dft", "known_error": "On alloys and other crystals with few anions or none in our tests, it missed measured formation enthalpies by 0.05 eV per atom and volumes by 1.5% on average. Its competing phases and elements may have used any of our builds. Put on one zero, their energies agreed within 0.13 meV per atom in nine of ten, but about one magnetic run in fifty ended in another state."}, "notes": ["A learned potential took the relaxation's first steps, and DFT finished it. No distortion of lower symmetry was looked for, except any that an order of spins or orbitals brings, so the crystal may be unstable against one.", "The values with spin–orbit coupling rest on a further run, with no atom moved. All the others leave it out.", "The hull is built from a list of measured and predicted phases of these elements, in the same method. Most of those were relaxed by a learned potential and then loosely by DFT, which in a few left the potential's cell as it was.", "In our tests the cohesive energies of 22 transition metals missed by 0.4 eV per atom on average, and a compound carries its elements' errors in proportion.", "The states at the Fermi level are averaged over about 0.1 eV.", "A label such as Y1 counts that element's sites, in the structure's order.", "The formation energy is relative to hcp Y (ferromagnetic in r²SCAN, unlike the real metal; the moments lower that metal by about 40 meV per Y atom), hcp Hf and fcc Rh.", "Our list of phases has no other structure of this formula, so none was compared."], "values": {"formation_energy_eV_per_atom": -0.883, "energy_above_hull_meV_per_atom": 6, "cohesive_energy_eV_per_atom": 5.89, "band_gap_eV": 0.0, "states_at_fermi_level_per_eV_per_atom": 0.5, "unenhanced_sommerfeld_coefficient_mJ_per_K2_per_mol_of_atoms": 1.18, "density_g_per_cm3": 8.98, "volume_Å3_per_atom": 19.39, "magnetic_order": "none", "formation_energy_with_spin_orbit_eV_per_atom": -0.882, "band_gap_with_spin_orbit_eV": 0.0, "states_at_fermi_level_with_spin_orbit_per_eV_per_atom": 0.5, "dimensions_of_bonding": 3, "is_polar": false, "nearest_neighbours_Å": {"Hf–Rh": 2.8, "Y–Rh": 2.92}, "neighbours": {"Y1": "8 Rh (4 at 2.92 and 4 at 3.04 Å), 5 Y (4 at 3.35 and 1 at 3.49 Å) and 1 Hf at 3.40 Å", "Y2": "8 Rh (4 at 2.94 and 4 at 2.96 Å) and 6 Y (4 at 3.35 and 2 at 3.49 Å)", "Hf": "8 Rh at 2.80 Å, 4 Hf at 3.35 Å and 2 Y at 3.40 Å", "Rh1": "8 Y at 2.94 Å and 4 Rh at 3.35 Å", "Rh2": "4 Hf at 2.80 Å, 5 Rh (1 at 2.99 and 4 at 3.35 Å) and 4 Y at 3.04 Å", "Rh3": "8 Y (4 at 2.92 and 4 at 2.96 Å) and 4 Rh at 3.35 Å"}, "lowest_mixture_of_other_formulas": [{"formula": "YRh", "space_group": "Pm-3m", "share_of_atoms": 0.8, "formation_energy_eV_per_atom": -0.874, "structure_is_from": "the Materials Project"}, {"formula": "HfRh", "space_group": "Cmcm", "share_of_atoms": 0.2, "formation_energy_eV_per_atom": -0.946, "structure_is_by_analogy": true}], "energy_above_that_mixture_meV_per_atom": 6}, "structure": {"cell": {"a": 3.352, "c": 17.265}, "sites": [["Y", "2g", 0, 0, 0.1968], ["Y", "2g", 0, 0, 0.3988], ["Hf", "1a", 0, 0, 0], ["Rh", "1d", 0.5, 0.5, 0.5], ["Rh", "2h", 0.5, 0.5, 0.0867], ["Rh", "2h", 0.5, 0.5, 0.296]], "relaxed_in": "r²SCAN", "before_relaxation": {"source": "a calculated one from the Alexandria database", "space_group": "P4/mmm", "cell": {"a": 3.362, "c": 17.459}, "sites": [["Y", "2g", 0, 0, 0.1958], ["Y", "2g", 0, 0, 0.3985], ["Hf", "1a", 0, 0, 0], ["Rh", "1d", 0.5, 0.5, 0.5], ["Rh", "2h", 0.5, 0.5, 0.0864], ["Rh", "2h", 0.5, 0.5, 0.2958]]}}, "notes_on_the_results": {"notes": ["The relaxed crystal is itself among the listed phases, one from Alexandria.", "No lower state came from starting with parallel spins."]}, "run_times": {"relaxation_and_ground_state": ["The learned potential PET-MAD, first guess at the structure, which DFT may not use (10 atoms): 11 s on 4 vCPUs (Intel Xeon).", "r²SCAN single point, 5 runs (10 atoms): from 9 s (162 k-points, light settings) to 20 s (484 k-points) on 4 vCPUs (AMD EPYC), summing to 80 s.", "r²SCAN relaxation, 2 runs (10 atoms, 5 steps): 11 s (484 k-points) and 14 s (256 k-points) on 16 vCPUs (AMD EPYC).", "r²SCAN single point with band energies (10 atoms, 288 k-points, bands at 141 k-points): 12 s on 16 vCPUs (AMD EPYC).", "r²SCAN single point with density of states (10 atoms, 98 k-points, 784-point k-mesh for the density of states): 21 s on 4 vCPUs (AMD EPYC).", "r²SCAN+SOC single point with density of states (10 atoms, 98 k-points, 784-point k-mesh for the density of states): 18 s on 16 vCPUs (AMD EPYC).", "Together these used 22 vCPU-minutes."]}}